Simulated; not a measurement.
{"material": "amorphous Nb₅₃Ti₄₇ oxide", "nominal_atomic_percent": {"Nb": 16.23, "O": 69.37, "Ti": 14.4}, "how_its_cells_were_made": "The learned potential PET-MAD-S 1.6 cooled 6 melts of about 98 atoms (starting temperature 3100 to 3800 K) at 69 to 84 K/ps, with its pressure corrected to DFT's, to 45% of their starting temperature, and then to 300 K in a few ps. VASP, in r²SCAN+rVV10 without spin, then relaxed each glass's atoms and volume at 0 K. Springs kept the hot anions from pairing. So fast a quench leaves more disorder than a real glass has, and the composition may really crystallise or unmix.", "cell": "Number 4 of 6. One cell's values scatter about the glass's.", "atoms_in_the_cell": {"Nb": 16, "O": 68, "Ti": 14}, "structure": {"method": "A learned potential's quench, last relaxed in r²SCAN+rVV10 by our DFT code.", "cubic_cell_side_angstrom": 10.687, "positions_angstrom": {"Nb": [[3.86, 5.22, 4.73], [3.59, 2.45, 0.36], [5.53, 0.65, 4.92], [9.03, 2.49, 4.92], [7.12, 1.56, 0.02], [0.61, 5.8, 2.52], [9.0, 7.24, 8.96], [8.12, 0.08, 2.96], [5.87, 5.13, 9.96], [4.0, 7.69, 7.78], [2.45, 10.33, 4.68], [5.45, 7.3, 2.5], [7.26, 8.16, 5.86], [1.13, 10.54, 1.56], [3.51, 0.51, 8.07], [8.88, 0.16, 8.11]], "O": [[9.15, 7.78, 0.28], [7.46, 8.51, 9.24], [7.26, 1.55, 4.46], [5.6, 4.7, 4.96], [7.55, 5.97, 10.26], [3.72, 0.11, 6.02], [9.4, 5.18, 1.3], [7.98, 6.52, 5.02], [2.95, 3.59, 4.69], [0.79, 5.69, 6.77], [0.36, 3.28, 8.02], [5.25, 1.75, 1.1], [6.19, 9.93, 5.72], [3.46, 6.4, 6.16], [2.08, 2.19, 9.97], [4.21, 4.12, 10.49], [6.99, 5.79, 2.65], [4.51, 1.45, 9.3], [7.02, 8.04, 1.55], [0.98, 9.16, 0.33], [9.89, 7.04, 2.85], [4.04, 0.38, 3.61], [8.45, 9.72, 6.71], [9.02, 9.92, 1.64], [0.28, 2.74, 5.17], [9.29, 5.23, 8.77], [1.85, 6.18, 1.18], [2.93, 7.8, 9.67], [5.97, 7.83, 4.15], [8.74, 3.93, 3.74], [1.64, 1.06, 3.33], [0.23, 1.22, 0.83], [6.25, 10.38, 0.45], [1.59, 6.08, 4.1], [6.23, 10.51, 3.08], [4.41, 8.78, 1.89], [2.35, 1.78, 7.2], [0.68, 9.54, 3.27], [7.83, 3.67, 6.04], [9.23, 1.53, 6.64], [9.6, 0.84, 3.93], [2.1, 8.1, 7.37], [0.84, 10.67, 5.76], [8.99, 2.52, 10.09], [2.99, 0.32, 1.13], [0.52, 3.94, 2.72], [8.41, 0.12, 10.04], [6.9, 3.58, 10.67], [4.95, 6.32, 0.62], [10.64, 0.88, 8.49], [5.8, 7.6, 6.79], [0.17, 4.11, 10.34], [7.88, 1.61, 1.65], [8.43, 7.29, 7.24], [7.28, 1.49, 8.4], [10.01, 9.1, 8.68], [2.86, 3.0, 1.98], [4.75, 6.3, 8.83], [5.4, 2.03, 6.3], [8.42, 9.23, 4.24], [4.09, 6.0, 3.08], [10.64, 8.05, 5.53], [6.08, 4.21, 8.25], [0.31, 6.96, 9.17], [2.64, 8.57, 4.72], [2.15, 10.29, 8.88], [4.49, 9.43, 8.09], [2.31, 5.23, 9.17]], "Ti": [[8.89, 4.36, 10.4], [7.78, 9.18, 0.17], [1.13, 8.72, 9.2], [0.24, 2.35, 9.86], [6.69, 2.86, 7.27], [1.76, 2.85, 3.49], [1.46, 7.06, 5.85], [8.49, 6.74, 1.7], [4.78, 10.56, 1.76], [10.22, 9.57, 4.73], [0.59, 1.87, 6.86], [7.38, 5.03, 4.37], [3.14, 6.19, 10.48], [0.63, 5.11, 8.53]]}}, "density": {"method": "The volume that VASP's r²SCAN+rVV10 gave after the learned potential's quench.", "known_error": "It was 4% from the measured density (root mean square) in 45 oxide glasses and dense films.", "g_per_cm3": 4.41}, "thermal_conductivity": {"method": "Calculated by the harmonic theory of Allen and Feldman, in r²SCAN+rVV10 without spin, by our plane-wave PAW DFT code. That relaxed the cell's atoms again at its volume, to 0.003 eV/Å, and found its force constants by perturbation theory, at 500 eV and Γ. They were interpolated to 4×4×4 wavevectors, with the long-ranged forces of the Born charges. A mode's diffusivity sums its couplings to the others by the heat flux, and we gave that sum's delta function a Gaussian's standard deviation of 1.2 meV, which is four spacings of the lower half of the modes. The modes have Bose–Einstein statistics, and the structure is frozen at every temperature. Anharmonicity, the long free paths of sound waves, any electrons' heat and a film's interfaces are left out.", "known_error": "It usually reads low, and it failed its check on films. For about 55 bulk oxide glasses at room temperature, it gave a median 0.8 of the measured value, and 0.65 to 1.1 for eight in ten. About a quarter of those were measured as diffusivities, which we multiplied by our own heat capacities. For 19 oxide and nitride films the median was 0.8 too, but that range was 0.5 to 1.6, and it predicted the changes between one laboratory's films no better than assuming none. In–Zn and In–Ga–Zn oxides read 0.45 to 0.75, and no oxide of Hf or Zr could be checked. Other temperatures are nearly unchecked, and the cold values can be much lower still, as Si₃N₄'s was at 100 K.", "cautions": ["Some of these results are doubtful; see the notes after them."], "at_300_k_w_per_m_k": 0.953, "along_x_y_and_z_at_300_k_w_per_m_k": [0.998, 0.934, 0.927], "by_temperature_w_per_m_k": {"100 K": 0.461, "150 K": 0.65, "200 K": 0.785, "250 K": 0.882, "300 K": 0.953, "400 K": 1.04, "500 K": 1.1, "600 K": 1.13}, "notes_on_the_results": {"cautions": ["In this cell, some interpolated modes away from Γ are imaginary, and are left out.", "In this cell, halving or doubling the Gaussian changes the value at 100 K by 17%."]}}, "dielectric_response": {"method": "Perturbation theory in r²SCAN+rVV10 by our DFT code, on a shifted 2×2×2 mesh, with the ions' part from the harmonic modes at Γ. One soft mode can dominate that part in a cell.", "known_error": "These weren't themselves checked against measurements. In 356 oxide cells both constants were a median 2% above those of a method in VASP, whose static constant erred by about 25% against measured oxides. That one was 1.6 to 1.8 times too high for five of nine films with much La or Zr, and only 0.4 to 0.6 of the four highest measured constants, those of Nb₂O₅, SrTa₂O₆, LaLuO₃ and a bismuth borate.", "electronic_dielectric_constant": 5.24, "static_dielectric_constant": 31.3, "mean_born_charges_e": {"Nb": 6.41, "O": -2.6, "Ti": 5.32}}, "run_times": ["r²SCAN+rVV10 relaxation, perturbation theory with a field and Allen–Feldman sums in our DFT code (98 atoms): 525 s on 16 vCPUs (AMD EPYC)."]}